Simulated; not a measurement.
{"formula": "Ca2AcRuO6", "space_group": "Pc", "property": "band gap", "method": {"name": "HSE06, without phonons or spin–orbit coupling", "program": "dft", "known_error": "In our one test on a magnet of a 4d or 5d metal HSE06's gap was about 2 eV wider than the measured one, and in 44 magnetic insulators of 3d metals it missed by 0.7 eV on average."}, "notes": ["Whether the gap is direct is judged in the zone of the magnetic cell, which is twice as large as the crystal's primitive cell and folds its bands.", "Excitations within a partly filled d shell can absorb light far below this gap.", "Spin–orbit coupling, which is left out, may change this gap.", "The remaining notes are on the crystal's structure and ground state.", "The magnetic orders were compared without spin–orbit coupling, which is strong on Ru, and can change which is lowest.", "r²SCAN can choose the wrong magnetic order, or give one to a crystal that really has none."], "structure": {"cell": {"a": 5.692, "b": 5.867, "c": 9.891, "beta": 124.69}, "sites": [["Ca", "2a", 0, 0.192, 0], ["Ca", "2a", 0.2665, 0.2499, 0.7494], ["Ac", "2a", 0.525, 0.2943, 0.4972], ["Ru", "2a", 0.7643, 0.248, 0.2464], ["O", "2a", 0.0815, 0.2071, 0.4773], ["O", "2a", 0.428, 0.28, 0.0194], ["O", "2a", 0.5398, 0.055, 0.2931], ["O", "2a", 0.6487, 0.4718, 0.8057], ["O", "2a", 0.8997, 0.0196, 0.6914], ["O", "2a", 0.9948, 0.4308, 0.1967]], "relaxed_in": "r²SCAN", "starting_structure": "a guess, made by putting other elements into another crystal's structure, and relaxing or resizing it with learned potentials"}, "values": {"band_gap_eV": 2.86, "gap_type": "indirect, but nearly direct", "least_direct_gap_eV": 2.88, "band_gap_with_spin_orbit_eV": null}, "ground_state": {"method": "r²SCAN", "program": "dft", "energy_above_hull_meV_per_atom": 0, "band_gap_eV": 1.57, "band_gap_with_spin_orbit_eV": 1.53, "magnetic_order": "antiferromagnetic"}, "notes_on_the_results": {"notes": ["HSE06 with spin–orbit coupling isn't set up here for magnets. The change that the coupling makes in r²SCAN would leave a gap of 2.81 eV, but what it does to this partly filled shell there needn't hold in HSE06."]}, "run_times": {"this_property": ["HSE06 single point with band energies (40 atoms, 9 k-points, bands at 3 k-points, spin-polarised): 63 s on 32 vCPUs (Intel Xeon)."]}}